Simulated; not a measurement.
{"formula": "NaMnAs", "space_group": "P4/nmm", "property": "lattice thermal conductivity", "of": {"temperature_K": 300}, "method": {"name": "the phonons' Boltzmann equation with three-phonon, four-phonon and isotope scattering but none by spins, and wave-like tunnelling between branches, on forces from r²SCAN", "program": "The DFT code, phono3py 4.13 and FourPhonon 1.3, with our own scripts for the force constants", "known_error": "In our test of r²SCAN near 300 K on 44 crystals that are bonded in three dimensions, it lay typically 13% above single crystals' measured values and 50% above polycrystals', and one in ten was off by a factor of 2. None of those was a metal or a magnet, or held hydrogen."}, "notes": ["The conductivity is a mean over directions, for the perfect lattice as it is at 0 K, whether or not that survives to this temperature.", "The force constants were fitted to the forces in 108 randomly displaced supercells, with Born charges found by perturbation theory with PBEsol+U, on the crystal as relaxed in that, with a U of 3.9 eV on Mn.", "The forces are those of the antiferromagnetic state that was calculated, at 0 K. Heat that the spins carry is left out, and so is their scattering of phonons. That scattering would lower the lattice's part, above all where the spins are disordered. In our test at 300 K, MnF₂, MnO and MnTe, and NiO and Fe₂O₃ with a U, came out at 0.7 to 1.4 times their measured conductivities, but Cr₂O₃ at 3.4 times.", "The strongest bonds set the cubic forces' share, which says little of a loosely held atom.", "The carriers' medians are weighted by the heat that each mode carries, and that of the free path needn't be the product of the other two. These medians follow whichever modes still carry the heat, so more scattering can raise them.", "The carriers' speed along a direction is only its part that way, and the figures that name no direction are of the mean.", "Branches are counted from the lowest at each wavevector.", "The phonons' mesh has 2,025 wavevectors, and a listed mode's share of the heat is that of all its equivalent wavevectors together. The modes nearest Γ also stand for the longer waves that the mesh misses, so their shares, and those of the lowest frequencies, depend on the mesh.", "Tunnelling between branches is in the conductivity, and is left out of the shares of the heat and of the medians.", "The grains' walls are taken to scatter every phonon. The values by axis within one grain include tunnelling.", "The heat capacity and the diffusivity too are the vibrations' alone.", "Wavevectors q are in the reciprocal axes of the conventional cell.", "The remaining notes are on the crystal's structure and ground state.", "r²SCAN can choose the wrong magnetic order, or give one to a crystal that really has none."], "caution": "Some of these results are doubtful; see the notes after them.", "values": {"conductivity_W_per_m_K": 4.5, "conductivity_by_axis_W_per_m_K": {"a": 5.6, "b": 5.6, "c": 2.5}, "isotopically_pure_conductivity_W_per_m_K": 4.5, "conductivity_in_100_nm_grains_W_per_m_K": 3.4, "conductivity_by_axis_within_one_100_nm_grain_W_per_m_K": {"a": 4.2, "b": 4.2, "c": 1.7}, "frequency_below_which_heat_is_carried_in_100_nm_grains_cm-1": {"50%": 76, "90%": 165}, "percent_of_heat_by_the_lowest_three_branches_in_100_nm_grains": 73, "lattice_thermal_diffusivity_mm2_per_s": 2.4, "isochoric_heat_capacity_MJ_per_m3_K": 1.92, "heat_carriers": {"median_free_path_nm": 19, "median_speed_km_per_s": 2.2, "median_lifetime_ps": 8.4, "percent_of_heat_capacity_that_carries_half_the_heat": 2.6}, "heat_carriers_along_the_best_direction": {"median_speed_km_per_s": 1.7, "median_lifetime_ps": 8.0, "percent_of_heat_capacity_that_carries_half_the_heat": 1.9}, "heat_carriers_along_the_worst_direction": {"median_speed_km_per_s": 1.5, "median_lifetime_ps": 11, "percent_of_heat_capacity_that_carries_half_the_heat": 0.56}, "frequency_below_which_heat_is_carried_cm-1": {"50%": 65, "90%": 154}, "percent_of_heat_by_frequency_cm-1": {"0 to 20": 8, "20 to 40": 20, "40 to 60": 18, "60 to 80": 18, "80 to 100": 15, "100 to 120": 6, "120 to 140": 3, "140 to 160": 4, "160 to 180": 3, "over 180": 5}, "percent_of_heat_by_branch": {"1": 23, "2": 28, "3": 29, "4": 4, "5": 2, "6": 1, "7 to 18": 14}, "modes_that_carry_the_most_heat": [{"branch": 3, "at": "q = (1/15, 0, 0)", "equivalent_wavevectors": 4, "frequency_cm-1": 25, "speed_km_per_s": 4.6, "lifetime_ps": 53, "percent_of_heat": 3.1}, {"branch": 2, "at": "q = (1/15, 0, 1/9)", "equivalent_wavevectors": 8, "frequency_cm-1": 20, "speed_km_per_s": 2.6, "lifetime_ps": 63, "percent_of_heat": 2.0}, {"branch": 3, "at": "q = (1/15, 0, 1/9)", "equivalent_wavevectors": 8, "frequency_cm-1": 32, "speed_km_per_s": 4.2, "lifetime_ps": 24, "percent_of_heat": 2.0}, {"branch": 1, "at": "q = (1/15, 0, 0)", "equivalent_wavevectors": 4, "frequency_cm-1": 13, "speed_km_per_s": 2.5, "lifetime_ps": 120, "percent_of_heat": 2.0}, {"branch": 2, "at": "q = (1/15, 1/15, 1/9)", "equivalent_wavevectors": 8, "frequency_cm-1": 27, "speed_km_per_s": 2.9, "lifetime_ps": 40, "percent_of_heat": 1.5}, {"branch": 3, "at": "q = (2/15, 1/15, 1/9)", "equivalent_wavevectors": 16, "frequency_cm-1": 55, "speed_km_per_s": 3.9, "lifetime_ps": 12, "percent_of_heat": 1.4}, {"branch": 3, "at": "q = (0, 0, 1/9)", "equivalent_wavevectors": 2, "frequency_cm-1": 22, "speed_km_per_s": 4.0, "lifetime_ps": 58, "percent_of_heat": 1.3}, {"branch": 2, "at": "q = (1/15, 1/15, 0)", "equivalent_wavevectors": 4, "frequency_cm-1": 24, "speed_km_per_s": 3.1, "lifetime_ps": 57, "percent_of_heat": 1.3}], "heat_capacity_weighted_anharmonic_linewidth_percent_of_frequency": 1.2, "cubic_forces_at_classical_thermal_displacements_percent_of_harmonic": 21, "four_phonon_percent_of_heat_carrying_phonons_scattering": 12, "tunnelling_percent_of_conductivity": 2}, "structure": {"origin_choice": 2, "cell": {"a": 4.178, "c": 7.042}, "sites": [["Na", "2c", 0.25, 0.25, 0.3561], ["Mn", "2a", 0.75, 0.25, 0], ["As", "2c", 0.25, 0.25, 0.7877]], "relaxed_in": "r²SCAN", "starting_structure": "a measured one from the Crystallography Open Database"}, "ground_state": {"method": "r²SCAN", "program": "dft", "energy_above_hull_meV_per_atom": 0, "magnetic_order": "antiferromagnetic"}, "notes_on_the_results": {"notes": ["The conductivity would be 20% higher without four-phonon scattering, and 2% lower in the relaxation-time approximation.", "Our own correction for the longest sound waves, which phono3py's mesh samples poorly, gives 8% of the conductivity.", "By the fitted force constants, the lowest optical mode at Γ is 110 cm⁻¹, moving the atoms mostly perpendicular to c, with 69% of its kinetic energy on As, 20% on Mn and 12% on Na; and the lowest mode of the waves that double the cell, at Z, is 39 cm⁻¹, moving the atoms mostly perpendicular to c, with 53% of its kinetic energy on As and 41% on Mn. Under 40 cm⁻¹ the fit can be off by tens of cm⁻¹, and can hide a weak instability. A mode can be low because its atoms are heavy, so these shares needn't show which atom is held most loosely.", "A separate calculation of its harmonic spectrum, by frozen waves, found no imaginary mode at its own wavevectors.", "The remaining notes are on the crystal's structure and ground state.", "Without a U, the gap in r²SCAN of a compound with moments on an open d shell can be several times too narrow."]}, "run_times": {"this_property": ["Drawing of randomly displaced supercells: 1 s on 4 vCPUs (AMD EPYC).", "r²SCAN single point, 82 runs (spin-polarised): from 8 s (30 atoms, 2×2×2 k-mesh) to 63 s (30 atoms, 3×3×3 k-mesh) on 16 vCPUs, summing to 19 min.", "r²SCAN single point, 30 runs (spin-polarised): from 17 s (18 atoms, 12 k-points) to 28 s (18 atoms, 18 k-points) on 4 vCPUs (AMD EPYC), summing to 11 min.", "PBEsol+U single point, 3 runs (6 atoms, spin-polarised): from 6 s (72 k-points) to 11 s (294 k-points) on 4 vCPUs (AMD EPYC), summing to 27 s.", "PBEsol+U relaxation, 2 runs (6 atoms, spin-polarised): 10 s (72 k-points, 5 steps) and 11 s (150 k-points, 4 steps) on 4 vCPUs (AMD EPYC).", "PBEsol+U single point with band energies, 2 runs (6 atoms, 294 k-points, spin-polarised): 10 s (bands at 3 k-points) and 18 s (bands at 108 k-points) on 4 vCPUs (AMD EPYC).", "PBEsol+U DFPT permittivity and Born charges with their ground state (6 atoms, 150 k-points, 847-point k-mesh for the density and further k-points of its own for the field's response, spin-polarised): 78 s on 16 vCPUs (AMD EPYC).", "phono3py and FourPhonon, phonon Boltzmann transport with three-phonon scattering and randomly sampled four-phonon processes, after a fit of force constants to given forces (6 atoms, 2,025 three-phonon q-points): 3.5 min on 16 vCPUs (AMD EPYC).", "Together these used 7.1 vCPU-hours."]}}